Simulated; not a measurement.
{"material": "amorphous SiO₂/largely crystalline HfO₂ with an oxide layer of 50% Sc and 50% Te", "family": "dipole layers between amorphous silica and largely crystalline hafnia", "design": {"dopant": "Sc", "codopant": "Te", "share": 50}, "added_cations_1e14_per_cm2": {"Sc": 3.63, "Te": 3.63}, "method": "Learned potentials made this structure. NEP89 quenched the two films, and PET-MAD relaxed them, and then, with every mass set to 25 u, melted the middle of the stack at 5000 K, held it at 3200 K for 4.5 ps, cooled it to 1400 K in 9 ps and then to 100 K, and relaxed it. r²SCAN at 500 eV (PAW, Γ point, dipole correction) then relaxed it for up to 12 steps, towards 0.12 eV/Å. Atoms tagged 0 stayed where the potentials put them, and those tagged 2 moved as one body. The undoped stacks' and crystalline oxides' values were calculated beforehand in the DFT code, with the same PAW files. A threshold shift is the vacuum step of a blank, which is the same stack with a layer of HfO₂, less this stack's.", "check_against_measurements": "This method missed its check: for six elements, differences between mean shifts were 0.32 V off, where 0.25 was allowed and predicting no change gives 0.44. That supports a large change's direction, and not its size. The other quantities are unchecked. Measured with Sc alone, in other stacks: −0.05 V for a whole film of its oxide, with fixed charge taken out (Adachi et al., ECS Transactions 11(4), 157, 2007). No measured shift was compared for Te.", "limits": "There is no silicon channel, gate metal or fixed charge, and the layer was put at the interface by hand. The potentials have no explicit long-range electrostatics. PET-MAD's energies favour large dipoles more than r²SCAN's do, so it probably exaggerates differences between layers. The slab's free faces can set its gap. The melt's height is fixed by an assumed volume for each oxide, which the added thickness mostly repeats.", "note": "This is one small glass. Its step scatters from glass to glass by 0.6 to 1.2 V, depending on the layer, so only the mean of many is a prediction. A state's shares are as the DFT code divides it among the atoms, and another division would give other shares.", "zero_of_the_shifts": "The blank only adds HfO₂ to HfO₂, which should shift nothing, yet its vacuum step lies 0.26 ± 0.05 V from that of the stack with no layer, for an unknown cause. So the zero of these shifts is unsure by about that much, and those from the blank were mostly more negative than the measured ones.", "threshold_shift_of_all_cells_V": {"mean": -0.511, "standard_error": 0.065, "cells": 126, "mean_from_the_stack_with_no_layer": -0.248}, "r2SCAN": {"vacuum_step_hafnia_less_silica_eV": -0.12, "slab_gap_eV": 3.127, "highest_filled_state_shares": {"Si": 0.0, "O": 0.87, "Hf": 0.04, "Te": 0.08, "Sc": 0.0}, "lowest_empty_state_shares": {"Si": 0.02, "O": 0.45, "Hf": 0.04, "Te": 0.45, "Sc": 0.04}, "threshold_shift_V": -0.276, "largest_force_left_eV_per_angstrom": 0.114, "dopants": {"Sc": {"effective_coordination_number": 4.97, "oxygen_bond_angstrom": 2.099, "share_of_its_oxygens_on_Si": 0.4, "share_of_its_oxygens_on_Hf": 0.6}, "Te": {"effective_coordination_number": 3.5, "oxygen_bond_angstrom": 1.962, "share_of_its_oxygens_on_Si": 0.21, "share_of_its_oxygens_on_Hf": 0.79}}, "Si_O_Si_bridges": 40, "oxygens_on_one_Si": 16, "O_O_bonds": 0}, "structure_from_the_learned_potentials": {"cell_angstrom": [10.5, 10.5, 30.0], "elements": "Si O O Si Si Si Si O O Si Si O Si O O O O O O Si O O Si O O O O Si O Si O Si O O O O O O Si O O O Si O Si O Si Si O Si O Si Si O O Si O O O O O O O Si O Si O O O O O O O O O O Hf O O O O O O Hf Hf O Hf Hf Hf Hf O Hf O O Hf Hf Hf O O O O O O Hf Hf O O O O O O O Hf O O Hf O O O O O Hf O Hf O O O O O O O Hf O Hf O Hf Hf O O O Hf O Hf Hf Te Sc O O O O Sc O O O Te O Te Sc Sc O O O O O Te O", "tags": "1110011111001010100011011001101010001010101110000111001010011011011101011112112112111111121112112111212211211121221112212111221212211211211122111111111111111111111111", "positions_angstrom": [[2.699, 4.898, 15.93], [4.327, 4.85, 10.324], [3.465, 5.253, 12.759], [3.596, 3.694, 6.432], [5.059, 10.08, 8.252], [5.01, 7.04, 15.95], [3.38, 5.816, 11.229], [10.127, 9.912, 12.268], [9.623, 2.043, 12.354], [0.203, 3.272, 12.366], [6.963, 6.134, 8.019], [6.933, 4.547, 8.31], [9.28, 9.972, 10.86], [4.485, 0.013, 5.041], [5.487, 4.184, 14.046], [4.47, 0.942, 7.555], [1.611, 2.504, 12.282], [0.477, 1.61, 7.699], [4.698, 9.013, 7.104], [1.615, 8.083, 6.89], [1.437, 5.806, 15.598], [10.261, 5.881, 9.148], [4.222, 6.594, 6.384], [7.802, 3.215, 10.732], [3.118, 0.33, 11.735], [10.227, 4.294, 7.041], [6.672, 10.283, 8.418], [0.42, 6.921, 16.196], [4.12, 2.674, 12.497], [5.058, 1.201, 6.038], [4.013, 8.299, 16.391], [3.952, 9.093, 5.64], [10.086, 10.498, 9.564], [4.401, 7.62, 5.104], [2.312, 8.982, 5.681], [0.42, 6.954, 6.818], [9.417, 6.5, 15.741], [8.428, 6.353, 7.316], [4.265, 3.431, 9.51], [5.656, 6.439, 7.127], [8.698, 8.497, 10.55], [4.059, 3.789, 7.979], [2.976, 1.904, 11.635], [3.177, 2.409, 10.119], [7.139, 3.207, 9.22], [4.502, 2.638, 5.588], [7.608, 0.792, 7.519], [0.862, 3.185, 7.516], [8.03, 2.126, 8.391], [7.59, 7.352, 10.865], [6.406, 6.774, 16.644], [0.739, 4.875, 9.945], [9.959, 5.845, 7.557], [2.048, 3.235, 6.416], [6.312, 8.182, 11.595], [10.395, 0.1, 7.952], [8.021, 0.511, 11.131], [1.39, 3.783, 8.942], [3.802, 5.15, 5.783], [4.51, 9.688, 9.689], [8.082, 6.338, 12.016], [8.996, 0.065, 7.09], [10.366, 4.096, 11.028], [3.992, 3.92, 13.486], [0.916, 9.347, 7.691], [8.06, 2.013, 11.779], [5.674, 2.647, 9.584], [9.93, 4.363, 17.607], [6.688, 1.162, 6.203], [1.869, 5.701, 10.699], [2.917, 7.122, 7.299], [6.959, 6.865, 9.464], [3.946, 0.486, 20.86], [2.968, 3.716, 14.791], [9.125, 8.847, 17.52], [6.777, 0.331, 24.959], [9.238, 2.453, 17.882], [2.443, 4.007, 17.258], [8.707, 6.107, 23.319], [0.656, 6.941, 17.834], [0.699, 1.675, 17.247], [9.971, 4.067, 22.577], [4.474, 1.23, 18.147], [1.051, 4.824, 18.776], [7.742, 10.093, 16.873], [9.155, 7.559, 21.259], [5.706, 3.156, 18.731], [6.159, 6.833, 19.895], [0.108, 2.424, 21.488], [5.305, 5.907, 23.828], [4.321, 1.355, 14.833], [5.588, 2.368, 21.984], [7.984, 9.707, 14.684], [3.618, 9.499, 23.787], [9.639, 7.807, 19.235], [10.352, 5.997, 22.03], [7.644, 7.685, 22.612], [4.195, 3.041, 20.453], [9.163, 9.817, 20.214], [5.117, 3.317, 16.687], [6.69, 4.909, 24.802], [10.327, 5.806, 20.009], [0.41, 7.608, 23.082], [5.537, 9.95, 23.768], [7.298, 10.468, 20.171], [6.754, 8.574, 20.946], [7.451, 2.774, 22.869], [2.786, 9.761, 18.831], [6.538, 1.98, 20.189], [6.216, 6.242, 21.922], [2.029, 2.57, 22.703], [3.543, 7.84, 21.445], [2.782, 0.642, 22.531], [6.103, 7.978, 23.939], [8.723, 1.305, 16.034], [4.667, 9.571, 17.878], [2.662, 5.76, 19.612], [6.423, 0.363, 22.151], [4.663, 4.194, 22.805], [7.734, 4.571, 15.214], [3.551, 6.639, 24.33], [2.902, 4.145, 21.672], [0.086, 7.211, 13.224], [2.687, 7.712, 19.737], [8.586, 9.365, 23.23], [9.93, 0.899, 22.674], [7.469, 3.539, 17.732], [8.942, 2.494, 24.908], [5.778, 10.043, 16.18], [1.878, 5.733, 22.296], [4.498, 1.385, 23.355], [0.895, 8.902, 13.549], [10.384, 4.188, 13.621], [8.219, 1.023, 23.789], [2.698, 0.109, 16.229], [10.253, 9.358, 21.966], [8.344, 4.15, 24.004], [9.581, 2.449, 19.832], [1.365, 0.774, 20.843], [6.513, 9.497, 18.571], [2.501, 7.766, 23.086], [1.496, 9.697, 22.835], [4.191, 9.898, 14.814], [4.29, 9.193, 11.564], [6.526, 3.106, 15.231], [9.292, 5.819, 13.663], [4.034, 5.777, 15.932], [4.609, 7.797, 18.948], [7.929, 6.682, 18.909], [3.7, 7.374, 11.224], [3.439, 2.144, 16.352], [5.695, 4.99, 19.322], [5.272, 7.648, 14.403], [5.583, 9.826, 13.219], [6.892, 8.405, 13.571], [1.456, 3.528, 20.288], [2.777, 1.149, 19.491], [8.061, 5.506, 17.08], [9.019, 0.848, 14.136], [7.978, 0.897, 18.366], [0.403, 0.158, 14.771], [7.378, 1.956, 13.244], [0.866, 8.367, 20.306], [2.907, 9.0, 13.459], [0.828, 10.339, 16.656], [0.912, 8.338, 15.555]]}, "structure_after_r2SCAN": {"cell_angstrom": [10.5, 10.5, 30.0], "elements": "Si O O Si Si Si Si O O Si Si O Si O O O O O O Si O O Si O O O O Si O Si O Si O O O O O O Si O O O Si O Si O Si Si O Si O Si Si O O Si O O O O O O O Si O Si O O O O O O O O O O Hf O O O O O O Hf Hf O Hf Hf Hf Hf O Hf O O Hf Hf Hf O O O O O O Hf Hf O O O O O O O Hf O O Hf O O O O O Hf O Hf O O O O O O O Hf O Hf O Hf Hf O O O Hf O Hf Hf Te Sc O O O O Sc O O O Te O Te Sc Sc O O O O O Te O", "tags": "1110011111001010100011011001101010001010101110000111001010011011011101011112112112111111121112112111212211211121221112212111221212211211211122111111111111111111111111", "positions_angstrom": [[2.706, 5.132, 15.932], [4.422, 4.952, 10.282], [3.38, 5.426, 12.658], [3.596, 3.694, 6.432], [5.059, 10.08, 8.252], [5.035, 7.295, 15.942], [3.44, 5.953, 11.113], [10.207, 9.903, 12.228], [9.786, 2.068, 12.221], [0.307, 3.332, 12.444], [6.963, 6.134, 8.019], [6.933, 4.547, 8.31], [9.324, 9.982, 10.858], [4.485, 0.013, 5.041], [5.501, 4.532, 14.013], [4.47, 0.942, 7.555], [1.742, 2.602, 12.434], [0.477, 1.61, 7.699], [4.698, 9.013, 7.104], [1.615, 8.083, 6.89], [1.364, 5.938, 15.654], [10.23, 5.861, 9.148], [4.222, 6.594, 6.384], [7.937, 3.269, 10.669], [3.371, 0.516, 11.873], [10.227, 4.294, 7.041], [6.672, 10.283, 8.418], [0.384, 7.122, 16.181], [4.246, 2.937, 12.491], [5.058, 1.201, 6.038], [4.082, 8.595, 16.326], [3.952, 9.093, 5.64], [10.118, 10.515, 9.558], [4.401, 7.62, 5.104], [2.312, 8.982, 5.681], [0.42, 6.954, 6.818], [9.383, 6.746, 15.699], [8.428, 6.353, 7.316], [4.312, 3.504, 9.524], [5.656, 6.439, 7.127], [8.717, 8.526, 10.518], [4.059, 3.789, 7.979], [3.112, 2.068, 11.728], [3.2, 2.541, 10.187], [7.17, 3.224, 9.22], [4.502, 2.638, 5.588], [7.608, 0.792, 7.519], [0.862, 3.185, 7.516], [8.03, 2.126, 8.391], [7.607, 7.389, 10.873], [6.355, 6.972, 16.755], [0.813, 4.944, 9.918], [9.959, 5.845, 7.557], [2.048, 3.235, 6.416], [6.37, 8.268, 11.612], [10.395, 0.1, 7.952], [8.085, 0.546, 11.142], [1.39, 3.783, 8.942], [3.802, 5.15, 5.783], [4.487, 9.754, 9.69], [8.127, 6.398, 12.032], [8.996, 0.065, 7.09], [10.579, 4.291, 11.176], [4.017, 4.187, 13.457], [0.916, 9.347, 7.691], [8.199, 2.073, 11.727], [5.706, 2.688, 9.631], [9.981, 4.638, 17.586], [6.688, 1.162, 6.203], [1.989, 5.887, 10.429], [2.917, 7.122, 7.299], [6.974, 6.868, 9.472], [3.969, 0.797, 20.844], [3.013, 3.976, 14.772], [9.144, 9.217, 17.514], [6.797, 0.664, 24.957], [9.283, 2.744, 17.876], [2.534, 4.227, 17.263], [8.727, 6.441, 23.317], [0.572, 7.231, 17.809], [0.686, 1.845, 17.233], [9.991, 4.4, 22.575], [4.512, 1.578, 18.127], [1.06, 5.166, 18.785], [7.742, 10.43, 16.879], [9.177, 7.897, 21.263], [5.758, 3.478, 18.731], [6.17, 7.16, 19.873], [0.124, 2.766, 21.489], [5.324, 6.241, 23.826], [4.383, 1.674, 14.773], [5.606, 2.71, 21.992], [8.019, 9.942, 14.713], [3.637, 9.832, 23.785], [9.644, 8.143, 19.233], [10.37, 6.331, 22.032], [7.663, 8.019, 22.61], [4.178, 3.351, 20.471], [9.158, 10.155, 20.22], [5.236, 3.616, 16.625], [6.709, 5.242, 24.8], [10.338, 6.133, 20.01], [0.429, 7.942, 23.08], [5.557, 10.283, 23.766], [7.301, 10.796, 20.168], [6.774, 8.898, 20.92], [7.471, 3.107, 22.867], [2.802, 10.113, 18.803], [6.553, 2.327, 20.201], [6.234, 6.577, 21.906], [2.049, 2.904, 22.701], [3.571, 8.148, 21.448], [2.801, 0.976, 22.529], [6.122, 8.311, 23.937], [8.738, 1.611, 16.016], [4.671, 9.89, 17.828], [2.656, 6.17, 19.472], [6.442, 0.696, 22.149], [4.683, 4.528, 22.803], [7.742, 4.831, 15.23], [3.57, 6.972, 24.328], [2.915, 4.458, 21.726], [0.221, 7.233, 13.226], [2.717, 8.092, 19.739], [8.605, 9.698, 23.228], [9.949, 1.232, 22.672], [7.53, 3.878, 17.819], [8.961, 2.828, 24.906], [5.792, 10.371, 16.131], [1.897, 6.067, 22.294], [4.517, 1.718, 23.353], [0.981, 8.959, 13.534], [10.319, 4.132, 13.733], [8.239, 1.357, 23.787], [2.791, 0.397, 16.198], [10.268, 9.692, 21.974], [8.363, 4.484, 24.002], [9.628, 2.748, 19.819], [1.412, 1.142, 20.84], [6.506, 9.849, 18.542], [2.52, 8.1, 23.084], [1.515, 10.031, 22.833], [4.267, 10.225, 14.737], [4.401, 9.283, 11.583], [6.532, 3.396, 15.146], [9.351, 5.892, 13.669], [3.981, 6.092, 15.862], [4.624, 8.155, 18.936], [7.957, 7.004, 18.91], [3.799, 7.494, 11.157], [3.524, 2.437, 16.334], [5.691, 5.303, 19.344], [5.474, 7.818, 14.409], [5.696, 10.007, 13.194], [7.02, 8.632, 13.576], [1.475, 3.902, 20.313], [2.815, 1.494, 19.486], [8.064, 5.782, 17.116], [9.099, 1.084, 14.176], [7.957, 1.25, 18.36], [0.469, 0.318, 14.762], [7.537, 2.131, 13.193], [0.878, 8.705, 20.292], [2.994, 9.114, 13.449], [0.929, 10.549, 16.636], [0.952, 8.49, 15.518]]}, "run_times": ["melt and quench of 2 cells with the learned potential PET-MAD, 64 runs (166 atoms): 2,055 to 4,814 s each on 4 vCPUs (AMD EPYC, Intel Xeon).", "r²SCAN relaxation, 128 runs (166 atoms): 116 to 928 s each on 16 vCPUs (AMD EPYC, Intel Xeon).", "HSE06 single point, 4 runs (166 atoms): 445 to 542 s each on 16 vCPUs (AMD EPYC)."]}